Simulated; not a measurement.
{"material": "amorphous SiO₂/largely crystalline HfO₂ with an oxide layer of 75% Tb and 25% Mg", "family": "dipole layers between amorphous silica and largely crystalline hafnia", "design": {"dopant": "Tb", "codopant": "Mg", "share": 25}, "added_cations_1e14_per_cm2": {"Mg": 1.81, "Tb": 5.44}, "method": "Learned potentials made this structure. NEP89 quenched the two films, and PET-MAD relaxed them, and then, with every mass set to 25 u, melted the middle of the stack at 5000 K, held it at 3200 K for 4.5 ps, cooled it to 1400 K in 9 ps and then to 100 K, and relaxed it. r²SCAN in our DFT code at 500 eV (PAW, Γ point, dipole correction) then relaxed it for up to 12 steps, towards 0.12 eV/Å. Atoms tagged 0 stayed where the potentials put them, and those tagged 2 moved as one body. The undoped stacks' and crystalline oxides' values were calculated beforehand in our DFT code, with the same PAW files. A threshold shift is the vacuum step of a blank, which is the same stack with a layer of HfO₂, less this stack's. The learned potential is poor for open 4f shells, so it melted Y in place of Tb, and only the DFT relaxation tells the two apart. There Tb is trivalent, with its 4f electrons held in the core, so their levels are left out of the gap.", "check_against_measurements": "This method missed its check: for six elements, differences between mean shifts were 0.32 V off, where 0.25 was allowed and predicting no change gives 0.44. That supports a large change's direction, and not its size. The other quantities are unchecked. No measured shift was compared for Tb.", "limits": "There is no silicon channel, gate metal or fixed charge, and the layer was put at the interface by hand. The potentials have no explicit long-range electrostatics. PET-MAD's energies favour large dipoles more than r²SCAN's do, so it probably exaggerates differences between layers. The slab's free faces can set its gap. The melt's height is fixed by an assumed volume for each oxide, which the added thickness mostly repeats.", "note": "This is one small glass. Its step scatters from glass to glass by 0.6 to 1.2 V, depending on the layer, so only the mean of many is a prediction. A state's shares are as our DFT code divides it among the atoms, and another division would give other shares.", "caution": "Some of these results are doubtful; see the notes after them.", "zero_of_the_shifts": "The blank only adds HfO₂ to HfO₂, which should shift nothing, yet its vacuum step lies 0.26 ± 0.05 V from that of the stack with no layer, for an unknown cause. So the zero of these shifts is unsure by about that much, and those from the blank were mostly more negative than the measured ones.", "threshold_shift_of_all_cells_V": {"mean": -0.389, "standard_error": 0.071, "cells": 128, "mean_from_the_stack_with_no_layer": -0.124}, "r2SCAN": {"vacuum_step_hafnia_less_silica_eV": -1.108, "slab_gap_eV": 3.764, "highest_filled_state_shares": {"O": 0.95, "Si": 0.0, "Hf": 0.02, "Mg": 0.01, "Tb": 0.02}, "lowest_empty_state_shares": {"O": 0.4, "Si": 0.0, "Hf": 0.6, "Mg": 0.0, "Tb": 0.0}, "threshold_shift_V": -0.485, "largest_force_left_eV_per_angstrom": 0.089, "dopants": {"Mg": {"effective_coordination_number": 3.9, "oxygen_bond_angstrom": 2.007, "share_of_its_oxygens_on_Si": 0.67, "share_of_its_oxygens_on_Hf": 0.44}, "Tb": {"effective_coordination_number": 5.39, "oxygen_bond_angstrom": 2.269, "share_of_its_oxygens_on_Si": 0.31, "share_of_its_oxygens_on_Hf": 0.73}}, "Si_O_Si_bridges": 43, "oxygens_on_one_Si": 10, "O_O_bonds": 0}, "structure_from_the_learned_potentials": {"cell_angstrom": [10.5, 10.5, 29.0], "elements": "O O O Si O O Si O O Si Si Si O O Si Si O Si O Si O Si Si Si O O Si O Si O O O Si Si O O Si O O Si O O Si O O O O O O O O O O Si O Si Si O O Si O O O O O O O O Si O O O O O O O Hf Hf Hf Hf Hf Hf O Hf O Hf O O O O Hf O Hf O O O Hf O O Hf O O O O O O Hf Hf O O O O Hf Hf O O O O O O O O O O Hf O O O O O Hf Hf Hf Hf O Hf O Hf O O O O O Hf Mg O O O Tb Tb O Tb O O Tb O Tb O O Mg O Tb O", "tags": "1001000010000011101111011111001000101000010000101111001100011000011101012112222121111112122211222211221111112121212121112122212122112222121212211111111111111111111", "positions_angstrom": [[8.446, 8.55, 13.687], [1.394, 6.51, 7.438], [8.62, 4.161, 5.181], [0.594, 6.471, 11.022], [8.257, 10.079, 8.721], [5.277, 7.773, 5.653], [3.845, 8.242, 6.221], [9.301, 0.424, 6.619], [4.897, 8.421, 10.056], [4.896, 7.31, 8.931], [1.675, 0.043, 8.807], [8.517, 4.153, 8.309], [9.757, 8.275, 7.352], [2.667, 0.768, 7.77], [7.768, 10.365, 10.261], [7.098, 2.528, 11.064], [5.733, 2.344, 11.966], [6.628, 7.547, 6.507], [4.51, 6.002, 9.799], [2.576, 0.285, 11.905], [4.065, 2.113, 9.906], [7.665, 1.394, 16.049], [4.367, 3.67, 6.224], [5.239, 9.326, 11.32], [6.172, 10.423, 10.539], [10.147, 5.204, 11.385], [8.656, 5.154, 12.048], [0.404, 7.644, 12.043], [2.022, 5.938, 6.056], [6.277, 7.185, 8.074], [8.183, 1.27, 10.965], [3.202, 4.806, 6.089], [3.911, 0.792, 6.759], [8.727, 9.536, 7.27], [6.535, 2.676, 9.527], [3.847, 7.892, 7.825], [7.728, 8.148, 12.334], [3.892, 2.138, 5.801], [4.679, 3.568, 7.813], [0.535, 7.675, 8.159], [0.061, 2.708, 6.35], [7.875, 3.766, 11.725], [7.195, 4.681, 5.851], [7.486, 8.92, 6.439], [1.434, 8.998, 8.403], [0.747, 5.16, 5.339], [7.081, 2.746, 15.398], [3.81, 9.864, 5.978], [10.414, 7.077, 9.552], [8.31, 8.975, 10.977], [6.154, 8.536, 12.408], [3.095, 1.796, 12.257], [7.202, 4.192, 7.389], [10.064, 4.243, 6.001], [7.889, 6.636, 11.637], [3.62, 5.745, 11.204], [5.148, 2.332, 8.742], [7.341, 6.294, 5.79], [0.371, 0.977, 8.605], [4.196, 2.629, 11.442], [2.113, 0.11, 10.344], [2.702, 7.331, 5.466], [9.688, 4.899, 7.452], [8.979, 2.593, 8.426], [5.714, 4.137, 5.373], [2.087, 6.001, 10.673], [3.853, 4.177, 11.518], [8.229, 5.086, 9.543], [9.943, 1.676, 7.474], [3.909, 6.5, 12.581], [5.21, 1.019, 7.755], [3.947, 9.882, 12.052], [10.012, 0.775, 23.819], [8.221, 9.626, 18.119], [9.902, 1.888, 19.617], [1.263, 3.168, 21.803], [3.015, 4.585, 22.284], [1.262, 1.923, 23.391], [8.268, 7.167, 23.394], [9.729, 5.562, 18.46], [6.514, 4.586, 22.284], [8.131, 2.903, 19.574], [2.848, 7.201, 19.802], [8.377, 8.461, 19.691], [8.105, 6.628, 19.102], [1.648, 3.287, 16.26], [3.093, 1.891, 16.037], [8.274, 8.417, 21.812], [7.277, 7.373, 16.539], [1.264, 5.696, 22.004], [10.015, 9.831, 22.297], [1.266, 8.417, 21.811], [1.201, 2.899, 19.604], [10.065, 9.511, 20.171], [10.018, 8.464, 23.773], [3.014, 8.466, 23.767], [8.264, 1.92, 23.389], [3.012, 3.218, 23.759], [5.114, 6.73, 18.727], [6.538, 5.952, 17.504], [10.013, 3.216, 23.764], [4.763, 0.447, 22.0], [9.979, 4.395, 20.085], [4.764, 9.599, 18.141], [6.517, 9.301, 20.083], [3.035, 9.717, 20.176], [3.237, 5.633, 18.564], [0.91, 7.577, 16.579], [4.766, 5.7, 21.996], [8.134, 4.431, 17.768], [6.511, 3.217, 23.755], [3.001, 1.916, 19.618], [3.012, 9.834, 22.293], [4.588, 8.39, 19.708], [3.019, 6.023, 23.812], [5.088, 1.768, 17.89], [8.266, 0.444, 22.005], [0.01, 3.19, 15.33], [1.443, 10.407, 12.922], [2.763, 6.751, 16.994], [3.013, 0.777, 23.815], [6.52, 4.191, 20.128], [1.262, 0.445, 22.006], [4.761, 3.173, 21.8], [6.513, 9.834, 22.292], [1.722, 7.628, 14.776], [6.515, 6.023, 23.811], [3.016, 4.42, 15.312], [8.27, 3.168, 21.803], [8.266, 5.696, 22.0], [6.44, 0.248, 18.322], [4.831, 2.956, 19.652], [4.762, 1.923, 23.385], [4.767, 7.17, 23.39], [10.014, 6.021, 23.816], [10.015, 4.583, 22.288], [4.621, 4.237, 18.044], [1.266, 7.168, 23.395], [3.06, 4.377, 20.199], [6.516, 8.465, 23.764], [0.186, 7.294, 18.746], [4.765, 8.422, 21.808], [6.511, 0.777, 23.813], [1.368, 8.62, 19.711], [8.388, 6.941, 9.71], [1.148, 1.841, 17.755], [7.977, 1.73, 17.695], [8.719, 5.321, 13.618], [0.247, 8.896, 13.719], [3.632, 6.373, 14.768], [9.033, 0.74, 15.562], [4.892, 3.223, 16.016], [5.578, 5.356, 15.837], [10.214, 5.914, 16.514], [8.8, 4.37, 15.418], [1.47, 9.448, 17.842], [3.103, 0.622, 17.818], [1.406, 4.412, 18.119], [6.623, 0.141, 16.19], [8.043, 8.97, 15.712], [10.072, 8.929, 15.985], [10.033, 0.339, 17.504], [6.583, 1.61, 19.905]]}, "structure_after_r2SCAN": {"cell_angstrom": [10.5, 10.5, 29.0], "elements": "O O O Si O O Si O O Si Si Si O O Si Si O Si O Si O Si Si Si O O Si O Si O O O Si Si O O Si O O Si O O Si O O O O O O O O O O Si O Si Si O O Si O O O O O O O O Si O O O O O O O Hf Hf Hf Hf Hf Hf O Hf O Hf O O O O Hf O Hf O O O Hf O O Hf O O O O O O Hf Hf O O O O Hf Hf O O O O O O O O O O Hf O O O O O Hf Hf Hf Hf O Hf O Hf O O O O O Hf Mg O O O Tb Tb O Tb O O Tb O Tb O O Mg O Tb O", "tags": "1001000010000011101111011111001000101000010000101111001100011000011101012112222121111112122211222211221111112121212121112122212122112222121212211111111111111111111", "positions_angstrom": [[8.584, 8.344, 13.641], [1.394, 6.51, 7.438], [8.62, 4.161, 5.181], [0.629, 6.407, 10.963], [8.257, 10.079, 8.721], [5.277, 7.773, 5.653], [3.845, 8.242, 6.221], [9.301, 0.424, 6.619], [4.869, 8.343, 10.117], [4.896, 7.31, 8.931], [1.675, 0.043, 8.807], [8.517, 4.153, 8.309], [9.757, 8.275, 7.352], [2.667, 0.768, 7.77], [7.777, 10.299, 10.263], [7.103, 2.465, 11.058], [5.732, 2.301, 11.966], [6.628, 7.547, 6.507], [4.529, 5.935, 9.694], [2.611, 0.232, 11.907], [4.068, 2.068, 9.894], [8.152, 0.742, 15.755], [4.367, 3.67, 6.224], [5.274, 9.261, 11.353], [6.182, 10.336, 10.52], [10.197, 5.121, 11.287], [8.72, 5.071, 11.988], [0.406, 7.574, 11.977], [2.022, 5.938, 6.056], [6.277, 7.185, 8.074], [8.173, 1.198, 10.983], [3.202, 4.806, 6.089], [3.911, 0.792, 6.759], [8.727, 9.536, 7.27], [6.538, 2.644, 9.53], [3.847, 7.892, 7.825], [7.793, 8.052, 12.312], [3.892, 2.138, 5.801], [4.679, 3.568, 7.813], [0.535, 7.675, 8.159], [0.061, 2.708, 6.35], [7.908, 3.689, 11.698], [7.195, 4.681, 5.851], [7.486, 8.92, 6.439], [1.434, 8.998, 8.403], [0.747, 5.16, 5.339], [7.537, 2.074, 15.086], [3.81, 9.864, 5.978], [10.424, 7.036, 9.525], [8.328, 8.885, 10.936], [6.236, 8.503, 12.422], [3.102, 1.754, 12.254], [7.202, 4.192, 7.389], [10.064, 4.243, 6.001], [7.915, 6.542, 11.635], [3.68, 5.691, 11.108], [5.148, 2.332, 8.742], [7.341, 6.294, 5.79], [0.371, 0.977, 8.605], [4.192, 2.577, 11.425], [2.135, 0.079, 10.344], [2.702, 7.331, 5.466], [9.688, 4.899, 7.452], [8.979, 2.593, 8.426], [5.714, 4.137, 5.373], [2.136, 5.977, 10.632], [3.843, 4.123, 11.47], [8.222, 5.07, 9.551], [9.943, 1.676, 7.474], [4.108, 6.433, 12.445], [5.21, 1.019, 7.755], [3.999, 9.862, 12.068], [10.403, 0.037, 23.487], [8.546, 8.92, 17.825], [10.31, 1.177, 19.293], [1.654, 2.43, 21.471], [3.406, 3.847, 21.952], [1.653, 1.184, 23.059], [8.659, 6.429, 23.062], [10.133, 4.858, 18.147], [6.905, 3.848, 21.952], [8.529, 2.211, 19.252], [3.222, 6.498, 19.476], [8.759, 7.727, 19.369], [8.498, 5.877, 18.854], [2.02, 2.64, 15.858], [3.477, 1.253, 15.645], [8.665, 7.678, 21.48], [7.604, 6.65, 16.402], [1.655, 4.958, 21.672], [10.406, 9.093, 21.965], [1.657, 7.679, 21.479], [1.605, 2.225, 19.248], [10.439, 8.824, 19.827], [10.409, 7.726, 23.441], [3.405, 7.727, 23.435], [8.655, 1.182, 23.057], [3.403, 2.48, 23.427], [5.469, 6.012, 18.45], [6.898, 5.177, 17.296], [10.404, 2.478, 23.432], [5.154, -0.291, 21.668], [10.39, 3.667, 19.76], [5.158, 8.9, 17.796], [6.895, 8.589, 19.77], [3.429, 9.011, 19.852], [3.601, 4.939, 18.238], [1.233, 6.951, 16.3], [5.156, 4.962, 21.664], [8.555, 3.704, 17.46], [6.902, 2.479, 23.423], [3.39, 1.214, 19.247], [3.403, 9.096, 21.961], [4.974, 7.699, 19.376], [3.41, 5.285, 23.48], [5.48, 1.089, 17.535], [8.657, -0.295, 21.673], [0.432, 2.691, 14.846], [1.512, 10.319, 12.942], [3.105, 6.121, 16.708], [3.404, 0.039, 23.483], [6.91, 3.501, 19.767], [1.652, -0.293, 21.674], [5.152, 2.435, 21.468], [6.904, 9.096, 21.96], [2.008, 7.233, 14.546], [6.906, 5.285, 23.479], [3.393, 3.839, 15.028], [8.66, 2.43, 21.471], [8.657, 4.958, 21.668], [6.81, -0.431, 18.013], [5.214, 2.25, 19.306], [5.153, 1.185, 23.053], [5.158, 6.431, 23.058], [10.405, 5.283, 23.484], [10.406, 3.845, 21.956], [5.006, 3.551, 17.716], [1.656, 6.43, 23.063], [3.434, 3.662, 19.857], [6.907, 7.727, 23.432], [0.531, 6.603, 18.49], [5.156, 7.684, 21.476], [6.902, 0.038, 23.481], [1.761, 7.918, 19.399], [8.398, 6.926, 9.714], [1.532, 1.208, 17.387], [8.374, 1.051, 17.418], [8.884, 5.159, 13.557], [0.394, 8.73, 13.742], [3.968, 5.859, 14.584], [9.586, 0.182, 15.33], [5.297, 2.565, 15.638], [5.955, 4.697, 15.571], [10.586, 5.252, 16.22], [9.163, 3.785, 15.085], [1.856, 8.768, 17.543], [3.486, -0.054, 17.415], [1.784, 3.751, 17.773], [7.098, -0.508, 15.887], [8.298, 8.269, 15.651], [10.306, 8.26, 15.903], [10.412, -0.336, 17.37], [6.959, 0.918, 19.59]]}, "notes_on_the_results": {"known_limit": "Where our DFT code holds a lanthanide's 4f shell in the core, it uses pslibrary's PAW files with an added f projector. That projector was set by agreement with VASP, so a repeat in VASP isn't wholly independent. "}, "run_times": ["melt and quench of 2 cells with the learned potential PET-MAD, 64 runs (163 atoms): 2,876 to 5,284 s each on 4 vCPUs (AMD EPYC, Intel Xeon).", "r²SCAN relaxation in our DFT code, 128 runs (163 atoms): 132 to 1,214 s each on 16 vCPUs (AMD EPYC, Intel Xeon).", "HSE06 single point in our DFT code, 4 runs (163 atoms): 536 to 1,090 s each on 16 vCPUs (AMD EPYC, Intel Xeon)."]}